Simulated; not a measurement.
{"formula": "Ag2HgGeTe2Se2", "space_group": "C2", "property": "Seebeck coefficient against doping and temperature", "of": {"carriers": "holes"}, "method": {"name": "Boltzmann equation at a constant relaxation time, on HSE06's bands with spin–orbit coupling, as our own script fitted them to its levels and r²SCAN's", "program": "The DFT code and BoltzTraP2 26.3.1", "known_error": "In our tests on five undoped semimetals at 300 K, it had the wrong sign in two, and missed the measured coefficients by 8 to 79 μV/K, while it gave another, Fe₂VAl, a false gap of about 1 eV. In later tests with the DFT code on ScAs and WSi₂, whose bands overlap by over 1 eV, it had the right signs, and missed their small coefficients by up to 7 μV/K. In our tests on 16 doped crystals with gaps under 1 eV in r²SCAN, it missed 66 measured coefficients by 20 μV/K in the median, and nine in ten by under 70."}, "notes": ["BoltzTraP2 interpolated the bands from 365 k-points that symmetry leaves distinct, and misses further points near the edges by about 2 meV.", "The undoped values hang on the gap, and the coefficient above all on the assumption that electrons and holes have the same relaxation time. At 300 K they hold only for a perfect crystal, since a real one's defects can outnumber so few carriers.", "Each mass is that of one parabolic band with as many holes and the same conductivity or Seebeck coefficient. Those are of the holes alone, and count the undoped crystal's own among them.", "The values without an axis are for grains of all orientations side by side. In so low a symmetry the axes are the conductivity's principal ones, which are found anew at each doping and temperature.", "While one sign of carrier conducts, the coefficient depends on how the relaxation time changes with energy, and not on its length. The second set of values has scattering in proportion to the density of states, which in doped crystals missed measurements by more, nearly always falling short, and sometimes had the wrong sign.", "Doping only moves the Fermi level in the static crystal's bands, which is crude at 10²¹ per cm³. Phonon drag and polarons are left out, and whether the crystal can be so doped or so heated isn't calculated.", "The remaining notes are on the crystal's structure and ground state.", "The ground state's two gaps alone don't show whether spin–orbit coupling has inverted the bands.", "r²SCAN+rVV10 puts Cu's and Ag's filled d levels too high, so such a compound's gap is typically 0.6 to 1.1 eV too narrow, and can close."], "caution": "Some of these results are doubtful; see the notes after them.", "structure": {"cell": {"a": 13.499, "b": 6.108, "c": 6.079, "beta": 115.28}, "sites": [["Ag", "4c", 0.2451, 0, 0.2891], ["Hg", "2a", 0, 0.4065, 0], ["Ge", "2b", 0, 0.9214, 0.5], ["Te", "4c", 0.1357, 0.1824, 0.8364], ["Se", "4c", 0.1112, 0.7208, 0.3556]], "relaxed_in": "r²SCAN+rVV10", "starting_structure": "a calculated one from the Open Quantum Materials Database"}, "values": {"net_doping_per_cm3": [1e+18, 1e+19, 1e+20, 1e+21], "seebeck_coefficient_microvolt_per_K": {"300 K": [391, 216, 101, 53], "600 K": [483, 351, 190, 93], "900 K": [-64, 388, 260, 123]}, "seebeck_coefficient_with_scattering_by_density_of_states_microvolt_per_K": {"300 K": [288, 116, 35, 3], "600 K": [0, 221, 84, 17], "900 K": [-288, -75, 127, 35]}, "seebeck_coefficient_by_axis_microvolt_per_K": {"best conducting": {"300 K": [379, 203, 87, 57], "600 K": [478, 329, 171, 98], "900 K": [-6, 377, 239, 128]}, "second": {"300 K": [397, 224, 113, 46], "600 K": [496, 366, 201, 82], "900 K": [-48, 402, 270, 112]}, "third": {"300 K": [430, 246, 114, 57], "600 K": [471, 380, 212, 101], "900 K": [-160, 384, 283, 133]}}, "conductivity_over_relaxation_time_1e18_per_ohm_m_s": {"300 K": [0.066, 0.6, 4.5, 35], "600 K": [0.051, 0.47, 4.2, 33], "900 K": [0.2, 0.43, 3.8, 31]}, "conductivity_over_relaxation_time_by_axis_1e18_per_ohm_m_s": {"best conducting": {"300 K": [0.11, 0.98, 6.3, 40], "600 K": [0.074, 0.68, 5.6, 38], "900 K": [0.22, 0.55, 4.7, 36]}, "second": {"300 K": [0.06, 0.54, 4.7, 39], "600 K": [0.051, 0.47, 4.5, 36], "900 K": [0.21, 0.45, 4.1, 33]}, "third": {"300 K": [0.028, 0.27, 2.6, 26], "600 K": [0.029, 0.26, 2.6, 25], "900 K": [0.17, 0.28, 2.5, 23]}}, "undoped_seebeck_coefficient_microvolt_per_K": {"300 K": -460, "600 K": -265, "900 K": -191}, "undoped_seebeck_coefficient_with_scattering_by_density_of_states_microvolt_per_K": {"300 K": -760, "600 K": -397, "900 K": -265}, "undoped_seebeck_coefficient_by_axis_microvolt_per_K": {"best conducting": {"300 K": -292, "600 K": -200, "900 K": -146}, "second": {"300 K": -501, "600 K": -264, "900 K": -181}, "third": {"300 K": -662, "600 K": -350, "900 K": -253}}, "undoped_conductivity_over_relaxation_time_1e18_per_ohm_m_s": {"300 K": 0.00011, "600 K": 0.029, "900 K": 0.25}, "undoped_conductivity_over_relaxation_time_by_axis_1e18_per_ohm_m_s": {"best conducting": {"300 K": 0.00014, "600 K": 0.032, "900 K": 0.26}, "second": {"300 K": 0.00011, "600 K": 0.029, "900 K": 0.25}, "third": {"300 K": 9e-05, "600 K": 0.025, "900 K": 0.23}}, "undoped_carriers_of_each_sign_per_cm3": {"300 K": 350000000000000.0, "600 K": 1.1e+17, "900 K": 1.1e+18}, "fermi_level_below_the_valence_band_top_eV": {"300 K": [-0.05, 0.02, 0.12, 0.34], "600 K": [-0.18, -0.06, 0.09, 0.32], "900 K": [-0.3, -0.16, 0.03, 0.29]}, "conductivity_mass_in_electron_masses": {"300 K": [0.42, 0.47, 0.62, 0.81], "600 K": [0.58, 0.59, 0.67, 0.85], "900 K": [0.7, 0.7, 0.75, 0.92]}, "seebeck_mass_in_electron_masses": {"300 K": [0.45, 0.51, 0.78, 1.8], "600 K": [0.74, 0.77, 0.95, 1.6], "900 K": [1.0, 1.0, 1.1, 1.6]}, "highest_power_factor_over_relaxation_time_1e10_W_per_m_K2_s": {"300 K": 9.7, "600 K": 29, "900 K": 47}, "doping_at_that_power_factor_per_cm3": {"300 K": 1e+21, "600 K": 1e+21, "900 K": 1e+21}, "seebeck_coefficient_at_that_power_factor_microvolt_per_K": {"300 K": 53, "600 K": 93, "900 K": 125}, "with_a_coefficient_of_at_least_100_microvolt_per_K": {"highest_power_factor_over_relaxation_time_1e10_W_per_m_K2_s": {"300 K": 4.6, "600 K": 28}, "doping_at_that_power_factor_per_cm3": {"300 K": 1e+20, "600 K": 8e+20}, "seebeck_coefficient_at_that_power_factor_microvolt_per_K": {"300 K": 101, "600 K": 101}}, "gap_of_these_bands_eV": 0.46}, "ground_state": {"method": "r²SCAN+rVV10", "program": "dft", "energy_above_hull_meV_per_atom": 32, "magnetic_order": "none"}, "notes_on_the_results": {"notes": ["The bands are r²SCAN's, corrected by a fit to HSE06's own levels at 49 k-points. Near the edges the fit misses a point that is left out of it by about 9 meV, on average.", "The bands have a gap of 0.46 eV, against a gap of 0.15 eV in r²SCAN with spin–orbit coupling. HSE06 was made self-consistent on a thin k-mesh, which can widen a narrow gap by about 0.05 eV.", "Within 0.3 eV of their top, the valence bands have maxima at a point near k = (0.03, 0, 0.01) (one valley, in one spin–orbit branch) and at a point near k = (0.14, 0, −0.06) (2 valleys, in one spin–orbit branch, 0.04 eV lower). Here k is in the reciprocal axes of the conventional cell. Valleys with a barrier of under 15 meV between them count as one. Where the coupling parts the spins, a valley that is named for a point may lie beside it.", "The undoped crystal's own electrons and holes change the coefficient by 10 μV/K or more up to 10¹⁸ per cm³ at 600 K and up to 10¹⁹ at 900 K, and the second set's often at heavier doping and lower temperature too. Those values, of which some even have their sign reversed, hang on the gap, and on giving electrons and holes the same relaxation time.", "The highest power factor is sought among the dopings of 10¹⁷ to 10²¹ per cm³ that give the coefficient the carriers' own sign, and leave the Fermi level within 0.5 eV of the gap. At 300 and 600 K it is still rising at one of those limits. At 300 and 600 K its coefficient is under 100 μV/K in size, so the carriers' own conduction of heat would leave a poor thermoelectric.", "The remaining notes are on the crystal's structure and ground state.", "The crystal's relaxation moved far from the starting structure."]}, "run_times": {"this_property": ["r²SCAN single point, 2 runs (8 atoms): 12 s (48 k-points) and 23 s (200 k-points) on 4 vCPUs (AMD EPYC).", "r²SCAN single point with band energies (8 atoms, 96 k-points, bands at 185 k-points): 17 s on 16 vCPUs (AMD EPYC).", "r²SCAN single point with band energies (8 atoms, 96 k-points, bands at 5 k-points): 19 s on 4 vCPUs (AMD EPYC).", "r²SCAN+SOC single point with band energies, 7 runs (8 atoms, 75 k-points): from 17 s (bands at 7 k-points) to 60 s (bands at 101 k-points) on 16 vCPUs (AMD EPYC), summing to 4.9 min.", "Gaussian-process model of a hybrid's correction to the bands, 4 runs: 2 s each on 4 vCPUs (AMD EPYC), summing to 8 s.", "HSE06+SOC single point with band energies, 3 runs (8 atoms, 16 k-points, light settings): from 2.1 min (bands at 12 k-points) to 2.5 min (bands at 18 k-points) on 16 vCPUs (AMD EPYC), summing to 6.8 min.", "BoltzTraP2, band interpolation and Boltzmann transport (8 atoms, 10 bands, 365 irreducible k-points): 21 s on 4 vCPUs (AMD EPYC).", "BoltzTraP2, band interpolation and search for valleys (8 atoms, 10 bands, 365 irreducible k-points): 17 s on 4 vCPUs (AMD EPYC).", "Together these used 3.3 vCPU-hours."]}}